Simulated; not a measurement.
{"formula": "La4ZnAl", "space_group": "C2/m", "property": "relaxed structure and formation energy", "method": {"name": "r²SCAN", "program": "dft", "known_error": "On alloys and other crystals with few anions or none in our tests, it missed measured formation enthalpies by 0.05 eV per atom and volumes by 1.5% on average. Its competing phases and elements may have used any of our builds. Put on one zero, their energies agreed within 0.13 meV per atom in nine of ten, but about one magnetic run in fifty ended in another state."}, "notes": ["The hull is built from a list of measured and predicted phases of these elements, in the same method. Most of those were relaxed by a learned potential and then loosely by DFT, which in a few left the potential's cell as it was.", "The states at the Fermi level are averaged over about 0.1 eV.", "A label such as La1 counts that element's sites, in the structure's order.", "The formation energy is relative to double hcp La, hcp Zn and fcc Al.", "Our list of phases has no other structure of this formula, so none was compared.", "r²SCAN can give a metal moments that are too large, or that the real one lacks, and can choose the wrong order."], "values": {"formation_energy_eV_per_atom": -0.253, "energy_above_hull_meV_per_atom": 32, "cohesive_energy_eV_per_atom": 3.72, "band_gap_eV": 0.0, "states_at_fermi_level_per_eV_per_atom": 0.75, "unenhanced_sommerfeld_coefficient_mJ_per_K2_per_mol_of_atoms": 1.77, "density_g_per_cm3": 5.82, "volume_Å3_per_atom": 30.82, "magnetic_order": "ferromagnetic", "kind_of_order_is_decided_in_this_method": true, "net_moment_μB_per_formula_unit": 2.24, "dimensions_of_bonding": 3, "is_polar": false, "nearest_neighbours_Å": {"La–Zn": 3.22, "La–Al": 3.27}, "neighbours": {"La1": "2 Zn at 3.25 Å, 2 Al at 3.29 Å and 9 La at 3.46 to 4.00 Å", "La2": "2 Zn at 3.22 Å, 2 Al at 3.27 Å and 9 La at 3.46 to 4.00 Å", "Zn": "8 La (4 at 3.22 and 4 at 3.25 Å) [cube]", "Al": "8 La (4 at 3.27 and 4 at 3.29 Å) [cube]"}, "shortest_distances_of_other_pairs_Å": {"Zn–Zn": 3.89, "Al–Al": 3.89, "Zn–Al": 3.92}, "lowest_mixture_of_other_formulas": [{"formula": "La2Zn", "space_group": "I4/mmm", "share_of_atoms": 0.5, "formation_energy_eV_per_atom": -0.242, "structure_is_by_analogy": true}, {"formula": "La3Al", "space_group": "P6_3/mmc", "share_of_atoms": 0.333, "formation_energy_eV_per_atom": -0.259, "structure_is_from": "the Materials Project"}, {"formula": "LaAl", "space_group": "Cmcm", "share_of_atoms": 0.167, "formation_energy_eV_per_atom": -0.466, "structure_is_from": "the Materials Project"}], "energy_above_that_mixture_meV_per_atom": 32}, "structure": {"cell": {"a": 12.752, "b": 3.889, "c": 7.833, "beta": 107.84}, "sites": [["La", "4i", 0.3557, 0, 0.6829], ["La", "4i", 0.3594, 0, 0.1747], ["Zn", "2a", 0, 0, 0], ["Al", "2c", 0, 0, 0.5]], "relaxed_in": "r²SCAN", "before_relaxation": {"source": "a calculated one from the Alexandria database", "space_group": "C2/m", "cell": {"a": 12.383, "b": 3.941, "c": 7.773, "beta": 108.13}, "sites": [["La", "4i", 0.3531, 0, 0.6803], ["La", "4i", 0.3577, 0, 0.1757], ["Zn", "2a", 0, 0, 0], ["Al", "2c", 0, 0, 0.5]]}}, "notes_on_the_results": {"notes": ["DFT reaches this structure both by itself and after a learned potential has taken the relaxation's first steps. No distortion of lower symmetry was looked for, except any that an order of spins or orbitals brings, so the crystal may be unstable against one."]}, "run_times": {"relaxation_and_ground_state": ["The learned potential PET-MAD, first guess at the structure, which DFT may not use (6 atoms): 11 s on 4 vCPUs (AMD EPYC).", "r²SCAN single point, 10 runs (6 atoms): from 12 s (60 k-points, spin-polarised) to 39 s (200 k-points, spin-polarised, light settings) on 4 vCPUs (AMD EPYC), summing to 3.7 min.", "r²SCAN single point, 23 runs (spin-polarised): from 11 s (12 atoms, 100 k-points, light settings) to 35 s (12 atoms, 324 k-points) on 16 vCPUs (AMD EPYC), summing to 7.2 min.", "r²SCAN relaxation, 2 runs (6 atoms, spin-polarised): 12 s (108 k-points, 4 steps) and 16 s (225 k-points, 5 steps) on 16 vCPUs (AMD EPYC).", "r²SCAN single point with band energies (6 atoms, 648 k-points, bands at 314 k-points, spin-polarised): 30 s on 16 vCPUs (AMD EPYC).", "Together these used 2.4 vCPU-hours."]}}